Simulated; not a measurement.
{"material": "amorphous SiO₂/largely crystalline HfO₂ with an oxide layer of 75% Sc and 25% Ta", "family": "dipole layers between amorphous silica and largely crystalline hafnia", "design": {"dopant": "Ta", "codopant": "Sc", "share": 75}, "added_cations_1e14_per_cm2": {"Sc": 5.44, "Ta": 1.81}, "method": "Learned potentials made this structure. NEP89 quenched the two films, and PET-MAD relaxed them, and then, with every mass set to 25 u, melted the middle of the stack at 5000 K, held it at 3200 K for 4.5 ps, cooled it to 1400 K in 9 ps and then to 100 K, and relaxed it. r²SCAN at 500 eV (PAW, Γ point, dipole correction) then relaxed it for up to 12 steps, towards 0.12 eV/Å. Atoms tagged 0 stayed where the potentials put them, and those tagged 2 moved as one body. The undoped stacks' and crystalline oxides' values were calculated beforehand in the DFT code, with the same PAW files. A threshold shift is the vacuum step of a blank, which is the same stack with a layer of HfO₂, less this stack's.", "check_against_measurements": "This method missed its check: for six elements, differences between mean shifts were 0.32 V off, where 0.25 was allowed and predicting no change gives 0.44. That supports a large change's direction, and not its size. The other quantities are unchecked. Measured with Sc alone, in other stacks: −0.05 V for a whole film of its oxide, with fixed charge taken out (Adachi et al., ECS Transactions 11(4), 157, 2007).", "limits": "There is no silicon channel, gate metal or fixed charge, and the layer was put at the interface by hand. The potentials have no explicit long-range electrostatics. PET-MAD's energies favour large dipoles more than r²SCAN's do, so it probably exaggerates differences between layers. The slab's free faces can set its gap. The melt's height is fixed by an assumed volume for each oxide, which the added thickness mostly repeats.", "note": "This is one small glass. Its step scatters from glass to glass by 0.6 to 1.2 V, depending on the layer, so only the mean of many is a prediction. A state's shares are as the DFT code divides it among the atoms, and another division would give other shares.", "zero_of_the_shifts": "The blank only adds HfO₂ to HfO₂, which should shift nothing, yet its vacuum step lies 0.26 ± 0.05 V from that of the stack with no layer, for an unknown cause. So the zero of these shifts is unsure by about that much, and those from the blank were mostly more negative than the measured ones. This layer's mean shift is negative from the blank and positive from the stack with no layer, so the calculation doesn't show which way it moves a threshold.", "threshold_shift_of_all_cells_V": {"mean": -0.131, "standard_error": 0.081, "cells": 126, "mean_from_the_stack_with_no_layer": 0.129}, "left_out_of_the_mean_because": "the gap was under 0.2 eV", "r2SCAN": {"vacuum_step_hafnia_less_silica_eV": -0.986, "slab_gap_eV": 0.033, "highest_filled_state_shares": {"Si": 0.0, "O": 0.95, "Hf": 0.04, "Sc": 0.0, "Ta": 0.0}, "lowest_empty_state_shares": {"Si": 0.01, "O": 0.96, "Hf": 0.02, "Sc": 0.01, "Ta": 0.0}, "threshold_shift_V": -0.64, "largest_force_left_eV_per_angstrom": 0.111, "dopants": {"Sc": {"effective_coordination_number": 4.8, "oxygen_bond_angstrom": 2.074, "share_of_its_oxygens_on_Si": 0.43, "share_of_its_oxygens_on_Hf": 0.43}, "Ta": {"effective_coordination_number": 4.79, "oxygen_bond_angstrom": 1.93, "share_of_its_oxygens_on_Si": 0.36, "share_of_its_oxygens_on_Hf": 0.36}}, "Si_O_Si_bridges": 41, "oxygens_on_one_Si": 12, "O_O_bonds": 0}, "structure_from_the_learned_potentials": {"cell_angstrom": [10.5, 10.5, 29.0], "elements": "Si Si O O Si O O Si O Si Si Si O O O O Si Si O O O O Si O O O O O Si O Si O O O O O Si O Si O Si O O O O O O O O O Si O Si Si Si Si O Si O O O O O Si Si O O O O O O Si O O O O O O Hf O O O O O Hf O O Hf O Hf O O Hf O O O Hf Hf O Hf Hf O O Hf O O O O Hf Hf O Hf Hf Hf O O O O Hf O O O O O O O Hf O Hf Hf O O Hf O O O O Hf Hf Hf O Hf O O O O O O Sc O O Ta O O O O O O Sc O O Sc Ta Sc Sc Sc", "tags": "1001111011100101110100101010010110101001110001111110100011100001001110101122122121122222211111211212222112122221212111122211111121222121212111221111111111111111111111", "positions_angstrom": [[8.634, 5.331, 14.143], [10.06, 7.42, 6.335], [2.42, 7.739, 7.474], [3.717, 7.66, 9.628], [9.281, 2.66, 13.168], [0.484, 3.424, 9.42], [6.001, 6.249, 9.566], [6.4, 3.985, 6.882], [5.765, 9.546, 10.351], [3.384, 0.748, 12.015], [6.816, 3.985, 12.317], [7.18, 6.887, 6.029], [9.618, 8.591, 7.387], [5.017, 1.12, 11.824], [2.889, 2.609, 8.398], [0.565, 9.604, 9.865], [0.46, 3.712, 11.024], [7.2, 5.136, 9.463], [6.654, 5.325, 5.939], [1.94, 3.937, 11.509], [2.307, 5.9, 5.678], [6.117, 7.909, 5.298], [4.499, 6.304, 10.21], [0.992, 3.598, 6.872], [4.122, 4.681, 9.933], [8.722, 7.001, 5.47], [0.654, 6.932, 9.867], [6.251, 1.048, 8.446], [8.091, 9.01, 7.752], [6.994, 4.105, 10.702], [3.432, 8.661, 8.324], [2.456, 0.758, 10.635], [9.747, 1.578, 14.259], [0.709, 1.144, 8.319], [9.392, 7.801, 11.184], [4.889, 4.062, 7.451], [9.73, 6.348, 10.456], [2.571, 5.163, 8.152], [4.986, 8.916, 5.924], [2.09, 5.939, 13.398], [1.624, 0.196, 9.344], [0.962, 2.59, 16.471], [0.806, 8.001, 5.431], [0.138, 6.085, 7.096], [6.625, 2.439, 6.301], [7.672, 2.663, 12.863], [9.718, 7.957, 18.57], [10.011, 5.01, 11.294], [10.186, 2.5, 11.826], [8.544, 6.006, 9.46], [0.432, 8.295, 10.803], [2.778, 10.134, 8.317], [10.149, 0.255, 15.126], [1.266, 2.675, 8.207], [3.678, 4.028, 8.518], [6.469, 0.862, 6.821], [4.246, 6.378, 11.806], [6.178, 10.491, 11.663], [5.316, 3.759, 12.86], [7.447, 4.266, 8.081], [7.717, 10.283, 6.765], [4.834, 8.659, 7.53], [3.55, 8.438, 5.237], [6.929, 10.327, 9.423], [1.484, 5.181, 6.926], [7.299, 7.582, 7.515], [2.956, 1.997, 12.948], [7.488, 0.56, 10.809], [2.594, 10.02, 17.666], [5.354, 0.035, 5.896], [3.507, 9.808, 12.718], [2.321, 7.546, 5.859], [7.869, 7.894, 20.228], [9.638, 4.068, 13.859], [3.722, 4.439, 23.712], [6.168, 7.933, 23.76], [7.527, 2.52, 17.957], [6.487, 6.182, 21.948], [7.604, 0.934, 22.228], [8.877, 9.746, 14.877], [3.767, 6.178, 21.751], [1.316, 8.354, 12.101], [2.482, 5.256, 17.594], [9.021, 9.681, 21.751], [7.605, 4.433, 22.234], [8.975, 7.934, 23.708], [3.721, 0.934, 23.703], [2.356, 7.931, 22.229], [6.163, 0.929, 23.752], [3.964, 4.105, 16.798], [2.586, 0.922, 19.986], [2.577, 7.928, 14.704], [9.038, 9.567, 19.666], [8.028, 9.891, 17.979], [8.969, 0.936, 23.704], [6.508, 0.562, 15.948], [1.244, 1.128, 18.11], [10.269, 6.181, 23.337], [2.339, 8.137, 20.151], [2.356, 4.433, 22.234], [5.021, 9.679, 23.331], [6.486, 2.684, 21.945], [1.241, 9.682, 21.95], [6.993, 4.458, 17.189], [0.632, 5.304, 15.804], [6.166, 4.428, 23.763], [3.352, 3.693, 14.838], [9.015, 2.687, 21.751], [5.018, 6.18, 23.339], [2.353, 0.933, 22.232], [3.766, 2.689, 21.753], [8.884, 6.256, 19.434], [7.608, 7.931, 22.233], [3.942, 2.673, 19.628], [1.237, 6.181, 21.942], [0.088, 0.184, 19.403], [7.136, 6.31, 18.202], [5.407, 9.408, 18.219], [8.808, 2.772, 19.524], [8.973, 4.439, 23.709], [3.769, 9.679, 21.747], [1.236, 2.682, 21.942], [4.048, 7.344, 18.556], [9.056, 4.585, 17.942], [0.479, 5.756, 19.184], [0.215, 2.784, 18.969], [0.563, 4.334, 17.573], [5.159, 3.86, 18.504], [10.268, 9.681, 23.338], [2.501, 6.226, 19.397], [0.918, 7.929, 23.759], [0.912, 0.933, 23.761], [5.018, 2.682, 23.338], [7.946, 4.445, 20.178], [0.916, 4.429, 23.759], [7.861, 0.94, 20.036], [3.725, 7.932, 23.702], [3.665, 9.604, 19.34], [10.267, 2.682, 23.336], [5.674, 7.482, 17.357], [5.706, 3.207, 15.988], [6.568, 0.691, 18.127], [6.492, 9.68, 21.94], [9.015, 6.184, 21.751], [9.568, 6.654, 14.012], [1.223, 0.087, 14.699], [5.092, 1.011, 19.462], [5.207, 5.704, 16.543], [4.948, 2.327, 14.436], [7.392, 8.066, 16.091], [7.894, 5.071, 15.539], [6.74, 9.504, 15.013], [2.761, 4.387, 20.175], [10.262, 0.227, 16.753], [6.515, 9.833, 13.106], [3.645, 1.043, 15.335], [0.465, 8.063, 15.992], [7.506, 5.316, 12.952], [1.995, 2.045, 14.79], [5.052, 8.774, 15.533], [2.968, 2.541, 17.91], [2.951, 9.653, 15.613], [0.872, 6.741, 14.72], [3.055, 7.844, 12.777], [9.29, 8.694, 16.756], [3.304, 4.511, 12.724]]}, "structure_after_r2SCAN": {"cell_angstrom": [10.5, 10.5, 29.0], "elements": "Si Si O O Si O O Si O Si Si Si O O O O Si Si O O O O Si O O O O O Si O Si O O O O O Si O Si O Si O O O O O O O O O Si O Si Si Si Si O Si O O O O O Si Si O O O O O O Si O O O O O O Hf O O O O O Hf O O Hf O Hf O O Hf O O O Hf Hf O Hf Hf O O Hf O O O O Hf Hf O Hf Hf Hf O O O O Hf O O O O O O O Hf O Hf Hf O O Hf O O O O Hf Hf Hf O Hf O O O O O O Sc O O Ta O O O O O O Sc O O Sc Ta Sc Sc Sc", "tags": "1001111011100101110100101010010110101001110001111110100011100001001110101122122121122222211111211212222112122221212111122211111121222121212111221111111111111111111111", "positions_angstrom": [[8.772, 5.729, 14.066], [10.06, 7.42, 6.335], [2.42, 7.739, 7.474], [3.728, 7.698, 9.658], [9.462, 3.016, 13.24], [0.548, 3.441, 9.448], [6.032, 6.29, 9.441], [6.4, 3.985, 6.882], [5.858, 9.606, 10.396], [3.48, 1.005, 11.836], [6.997, 4.243, 12.301], [7.18, 6.887, 6.029], [9.618, 8.591, 7.387], [5.112, 1.323, 11.655], [2.889, 2.609, 8.398], [0.733, 9.707, 10.111], [0.534, 3.891, 11.003], [7.279, 5.232, 9.39], [6.654, 5.325, 5.939], [1.97, 4.334, 11.486], [2.307, 5.9, 5.678], [6.117, 7.909, 5.298], [4.569, 6.329, 10.14], [0.992, 3.598, 6.872], [4.161, 4.705, 9.926], [8.722, 7.001, 5.47], [0.734, 7.07, 9.958], [6.251, 1.048, 8.446], [8.091, 9.01, 7.752], [7.146, 4.281, 10.693], [3.432, 8.661, 8.324], [2.518, 1.043, 10.504], [9.886, 2.029, 14.413], [0.709, 1.144, 8.319], [9.384, 7.904, 11.167], [4.889, 4.062, 7.451], [9.752, 6.484, 10.38], [2.571, 5.163, 8.152], [4.986, 8.916, 5.924], [2.385, 6.142, 13.376], [1.677, 0.269, 9.352], [1.287, 2.98, 16.298], [0.806, 8.001, 5.431], [0.138, 6.085, 7.096], [6.625, 2.439, 6.301], [7.856, 2.961, 12.92], [10.075, 8.332, 18.386], [9.981, 5.121, 11.192], [10.375, 2.717, 11.937], [8.604, 6.148, 9.333], [0.457, 8.37, 10.965], [2.778, 10.134, 8.317], [10.381, 0.64, 15.069], [1.266, 2.675, 8.207], [3.678, 4.028, 8.518], [6.469, 0.862, 6.821], [4.446, 6.45, 11.746], [6.262, 10.681, 11.6], [5.513, 3.93, 12.828], [7.447, 4.266, 8.081], [7.717, 10.283, 6.765], [4.834, 8.659, 7.53], [3.55, 8.438, 5.237], [6.99, 10.364, 9.409], [1.484, 5.181, 6.926], [7.299, 7.582, 7.515], [3.073, 2.297, 12.732], [7.583, 0.683, 10.734], [2.916, 10.426, 17.557], [5.354, 0.035, 5.896], [3.512, 10.003, 12.415], [2.321, 7.546, 5.859], [8.244, 8.287, 20.064], [9.796, 4.477, 13.816], [4.111, 4.825, 23.555], [6.556, 8.319, 23.603], [7.848, 2.846, 17.846], [6.876, 6.567, 21.79], [7.993, 1.319, 22.07], [9.091, 10.15, 14.811], [4.155, 6.564, 21.594], [1.248, 8.281, 12.361], [2.704, 5.553, 17.418], [9.41, 10.067, 21.594], [7.994, 4.818, 22.076], [9.364, 8.32, 23.551], [4.11, 1.32, 23.546], [2.745, 8.316, 22.072], [6.552, 1.315, 23.595], [4.218, 4.451, 16.635], [2.919, 1.363, 19.86], [2.955, 8.179, 14.474], [9.394, 9.954, 19.495], [8.342, 10.217, 17.797], [9.358, 1.321, 23.547], [6.701, 0.945, 15.862], [1.56, 1.536, 17.967], [10.658, 6.567, 23.18], [2.842, 8.494, 19.939], [2.745, 4.818, 22.077], [5.41, 10.065, 23.174], [6.875, 3.069, 21.788], [1.63, 10.068, 21.792], [7.259, 4.798, 17.158], [0.8, 5.847, 15.632], [6.555, 4.814, 23.606], [3.648, 3.909, 14.73], [9.404, 3.072, 21.594], [5.407, 6.566, 23.182], [2.742, 1.319, 22.075], [4.154, 3.075, 21.596], [9.183, 6.627, 19.298], [7.996, 8.317, 22.076], [4.283, 3.097, 19.481], [1.626, 6.567, 21.785], [0.405, 0.641, 19.3], [7.432, 6.683, 18.097], [5.709, 9.653, 18.284], [9.18, 3.123, 19.391], [9.362, 4.825, 23.552], [4.158, 10.065, 21.59], [1.625, 3.068, 21.785], [4.268, 7.44, 18.201], [9.317, 4.932, 17.77], [0.731, 6.116, 18.998], [0.558, 3.207, 18.776], [0.791, 4.718, 17.29], [5.479, 4.27, 18.373], [10.657, 10.067, 23.181], [2.706, 6.544, 19.215], [1.306, 8.315, 23.602], [1.301, 1.319, 23.604], [5.407, 3.068, 23.181], [8.296, 4.805, 20.01], [1.305, 4.815, 23.602], [8.198, 1.286, 19.872], [4.114, 8.318, 23.544], [3.988, 10.153, 19.279], [10.656, 3.068, 23.179], [5.998, 7.862, 17.234], [5.99, 3.555, 15.912], [6.914, 1.045, 18.023], [6.881, 10.066, 21.782], [9.404, 6.569, 21.594], [9.675, 7.07, 13.927], [1.402, 0.453, 14.498], [5.402, 1.4, 19.297], [5.472, 6.067, 16.422], [5.317, 2.538, 14.431], [7.673, 8.388, 15.957], [8.044, 5.5, 15.468], [6.976, 9.855, 14.955], [3.075, 4.761, 20.004], [10.607, 0.557, 16.676], [6.605, 10.146, 13.088], [3.893, 1.229, 15.09], [0.853, 8.587, 15.683], [7.63, 5.624, 12.888], [2.271, 2.326, 14.616], [5.311, 9.129, 15.546], [3.344, 2.874, 17.744], [3.084, 9.904, 15.508], [1.075, 7.203, 14.415], [3.289, 8.028, 12.548], [9.589, 8.985, 16.58], [3.518, 4.643, 12.63]]}, "run_times": ["melt and quench of 2 cells with the learned potential PET-MAD, 64 runs (166 atoms): 2,144 to 5,477 s each on 4 vCPUs (AMD EPYC, Intel Xeon).", "r²SCAN relaxation, 127 runs (166 atoms): 121 to 1,001 s each on 16 vCPUs (AMD EPYC, Intel Xeon).", "HSE06 single point, 4 runs (166 atoms): 422 to 528 s each on 16 vCPUs (AMD EPYC)."]}